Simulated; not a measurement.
{"formula": "K2Mg(CO3)2·4H2O", "space_group": "P2_1/c", "property": "Seebeck coefficient against doping and temperature", "of": {"carriers": "holes"}, "method": {"name": "Boltzmann equation at a constant relaxation time, on r²SCAN's bands with spin–orbit coupling and without rVV10", "program": "The DFT code and BoltzTraP2 26.3.1", "known_error": "In our only tests with gaps over 1 eV in r²SCAN, on three oxides and TiCoSb, whose gaps reach 2.2 eV, it fell short of all 14 measured coefficients, typically by a third. Our checks add no k-points between the lines that a note describes, so a value can occasionally be off by several times what they show, above all where many bands cross near an edge, as in a supercell."}, "notes": ["Each mass is that of one parabolic band with as many holes and the same conductivity or Seebeck coefficient.", "The values without an axis are for grains of all orientations side by side. In so low a symmetry the axes are the conductivity's principal ones, which are found anew at each doping and temperature.", "While one sign of carrier conducts, the coefficient depends on how the relaxation time changes with energy, and not on its length. The second set of values has scattering in proportion to the density of states, which in doped crystals missed measurements by more, nearly always falling short, and sometimes had the wrong sign.", "Doping only moves the Fermi level in the static crystal's bands, which is crude at 10²¹ per cm³. Phonon drag and polarons are left out, and whether the crystal can be so doped or so heated isn't calculated.", "The remaining notes are on the crystal's structure and ground state.", "The gap in r²SCAN+rVV10 is typically 20 to 30% too narrow, by our tests."], "caution": "Some of these results are doubtful; see the notes after them.", "structure": {"cell": {"a": 6.707, "b": 6.178, "c": 12.005, "beta": 113.11}, "sites": [["K", "4e", 0.2284, 0.1359, 0.318], ["Mg", "2a", 0, 0, 0], ["H", "4e", 0.1958, 0.6528, 0.3601], ["H", "4e", 0.2112, 0.7015, 0.9757], ["H", "4e", 0.3125, 0.1836, 0.5772], ["H", "4e", 0.4313, 0.0942, 0.1126], ["C", "4e", 0.2581, 0.6416, 0.174], ["O", "4e", 0.109, 0.7168, 0.4032], ["O", "4e", 0.1227, 0.7005, 0.6472], ["O", "4e", 0.2975, 0.1605, 0.0545], ["O", "4e", 0.3137, 0.5456, 0.2768], ["O", "4e", 0.3384, 0.5772, 0.0977]], "relaxed_in": "r²SCAN+rVV10", "starting_structure": "a calculated one from the Materials Project"}, "values": {"net_doping_per_cm3": [1e+18, 1e+19, 1e+20, 1e+21], "seebeck_coefficient_microvolt_per_K": {"300 K": [842, 643, 445, 246], "600 K": [857, 659, 460, 259], "900 K": [856, 658, 459, 257]}, "seebeck_coefficient_with_scattering_by_density_of_states_microvolt_per_K": {"300 K": [858, 660, 462, 269], "600 K": [883, 684, 486, 285], "900 K": [876, 678, 479, 277]}, "seebeck_coefficient_by_axis_microvolt_per_K": {"best conducting": {"300 K": [855, 657, 458, 259], "600 K": [864, 666, 467, 265], "900 K": [861, 662, 463, 261]}, "second": {"300 K": [822, 623, 425, 227], "600 K": [855, 656, 458, 258], "900 K": [858, 659, 461, 259]}, "third": {"300 K": [845, 646, 448, 248], "600 K": [846, 648, 449, 246], "900 K": [845, 646, 448, 245]}}, "conductivity_over_relaxation_time_1e18_per_ohm_m_s": {"300 K": [0.00065, 0.0065, 0.064, 0.61], "600 K": [0.00042, 0.0042, 0.042, 0.4], "900 K": [0.00032, 0.0031, 0.031, 0.3]}, "conductivity_over_relaxation_time_by_axis_1e18_per_ohm_m_s": {"best conducting": {"300 K": [0.00084, 0.0084, 0.083, 0.81], "600 K": [0.00059, 0.0059, 0.059, 0.57], "900 K": [0.00045, 0.0045, 0.045, 0.44]}, "second": {"300 K": [0.00065, 0.0065, 0.065, 0.6], "600 K": [0.00039, 0.0039, 0.039, 0.37], "900 K": [0.00029, 0.0029, 0.029, 0.28]}, "third": {"300 K": [0.00045, 0.0045, 0.045, 0.43], "600 K": [0.00029, 0.0029, 0.028, 0.27], "900 K": [0.0002, 0.002, 0.02, 0.19]}}, "fermi_level_below_the_valence_band_top_eV": {"300 K": [-0.21, -0.15, -0.09, -0.03], "600 K": [-0.46, -0.34, -0.22, -0.1], "900 K": [-0.71, -0.53, -0.35, -0.17]}, "conductivity_mass_in_electron_masses": {"300 K": [44, 44, 44, 46], "600 K": [67, 67, 67, 70], "900 K": [89, 89, 90, 93]}, "seebeck_mass_in_electron_masses": {"300 K": [15, 15, 15, 14], "600 K": [8.4, 8.4, 8.3, 7.8], "900 K": [5.5, 5.5, 5.5, 5.2]}, "highest_power_factor_over_relaxation_time_1e10_W_per_m_K2_s": {"300 K": 3.7, "600 K": 2.7, "900 K": 2.0}, "doping_at_that_power_factor_per_cm3": {"300 K": 1e+21, "600 K": 1e+21, "900 K": 1e+21}, "seebeck_coefficient_at_that_power_factor_microvolt_per_K": {"300 K": 246, "600 K": 259, "900 K": 257}, "gap_of_these_bands_eV": 5.55}, "ground_state": {"method": "r²SCAN+rVV10", "program": "dft", "energy_above_hull_meV_per_atom": 0, "magnetic_order": "none"}, "notes_on_the_results": {"notes": ["The holes are so heavy that they may hop rather than move in bands, which the calculation assumes.", "The bands have a gap of 5.55 eV, against a gap of 5.55 eV without spin–orbit coupling. Without spin–orbit coupling the ground state has a narrower gap, of 5.44 eV, but these bands' own was kept.", "Within 0.3 eV of their top, the valence bands have maxima at the zone-boundary point k = (0, 0.5, 0) (one valley, shared by 2 bands) and at the zone-boundary point k = (0, 0.5, 0.5) (one valley, shared by 2 bands, 0.04 eV lower). Here k is in the reciprocal axes of the conventional cell. Valleys with a barrier of under 15 meV between them count as one. Where two bands cross, the interpolation can make the crossing look like a valley.", "The sums count the calculated bands' states within 1.2 eV of the band edges, with BoltzTraP2's limit on the Fermi function's argument (fd._FD_XMAX) set to 60. For the second set, our script finds the mean squared velocity at each energy in bins of 0.005 meV, on up to eight randomly shifted k-meshes.", "BoltzTraP2 interpolated the bands from 310 k-points that symmetry leaves distinct, and misses further points near the edges by about 1 meV. The crystal's lattice planes lie up to 11.0 Å apart, so each k-point near a band edge was put on a line of 12 across the zone, at right angles to those planes. As a check, the sums were repeated with lines of half as many, and with a Fourier series that is smoother from one line to the next, each time with other random shifts. That changes the given tables of Seebeck coefficients and conductivities by 3% or less, with a coefficient's size taken as at least 86 μV/K and at most 500.", "The highest power factor is sought among the dopings of 10¹⁷ to 10²¹ per cm³ that give the coefficient the carriers' own sign, and leave the Fermi level within 0.5 eV of the gap. At 300, 600 and 900 K it is still rising at one of those limits."]}, "run_times": {"this_property": ["r²SCAN single point, 2 runs (46 atoms): 8 s (24 k-points) and 16 s (90 k-points) on 16 vCPUs (AMD EPYC).", "r²SCAN single point with band energies, 2 runs (46 atoms, 24 k-points): 8 s (bands at 19 k-points) and 21 s (bands at 75 k-points) on 16 vCPUs (AMD EPYC).", "r²SCAN+SOC single point with band energies, 3 runs (46 atoms, 24 k-points): from 40 s (bands at 30 k-points) to 83 s (bands at 82 k-points) on 16 vCPUs (Intel Xeon), summing to 2.8 min.", "r²SCAN+SOC single point with band energies, 2 runs (46 atoms, 24 k-points): 1.7 min (bands at 104 k-points) and 3.1 min (bands at 103 k-points) on 16 vCPUs (Intel Xeon).", "BoltzTraP2, band interpolation and Boltzmann transport, 3 runs (46 atoms, 16 bands): from 35 s to 43 s (both of those: 310 irreducible k-points) on 4 vCPUs (AMD EPYC), summing to 2.0 min.", "BoltzTraP2, band interpolation and search for valleys (46 atoms, 16 bands, 109 irreducible k-points): 2 s on 4 vCPUs (AMD EPYC).", "Together these used 2.4 vCPU-hours."]}}